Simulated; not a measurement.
{"formula": "YAl", "space_group": "Cmcm", "property": "magnetic ground state among collinear orders", "method": {"name": "r²SCAN", "program": "dft", "known_error": "On metals with no moment on V to Ni or in an f shell in our tests, it told rightly whether a magnet has a net moment or is an antiferromagnet in 4 of 7, gave moments to 7 of 18 that have no magnetic order, and made weak magnets' moments several times too large."}, "notes": ["The moments are spins alone, and a site's is that within a sphere whose radius is about 0.4 of its atom's shortest bond.", "The polarisation is averaged over about 0.1 eV."], "caution": "Some of these results are doubtful; see the notes after them.", "values": {"magnetic_order": "ferromagnetic", "kind_of_order_is_decided_in_this_method": true, "net_moment_μB_per_formula_unit": 0.29, "magnetisation_T": 0.065, "site_moments_μB": {"Y": 0.11}, "spin_polarisation_at_fermi_level_percent": 29, "list_of_orders": [{"order": "parallel spins", "energy_meV_per_magnetic_atom": 0}, {"order": "no moments", "energy_meV_per_magnetic_atom": 12.2}]}, "structure": {"cell": {"a": 4.372, "b": 11.16, "c": 4.193}, "sites": [["Y", "4c", 0, 0.1407, 0.25], ["Al", "4c", 0, 0.4287, 0.25]], "relaxed_in": "r²SCAN", "starting_structure": "a calculated one from the Materials Project"}, "ground_state": {"method": "r²SCAN", "program": "dft", "energy_above_hull_meV_per_atom": 9}, "notes_on_the_results": {"notes": ["By their coarse meshes of k-points, the list's energies can be several meV off.", "The crystal lies 9 meV per atom above another structure of this formula, one built by analogy with a form of TbAl, in space group Pbcm.", "DFT often gives a metal weak moments that the real one lacks, so this one's may not be real.", "This is the lowest state found from seven collinear starts. The list's distances and energies, per Y, are from rougher runs with fewer k-points, on the structure relaxed from parallel spins. With the two compared states relaxed and with the full k-points, the best other state lies 12.2 meV per Y higher."]}}